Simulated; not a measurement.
{"formula": "Ca2ZrTiSi2O10", "space_group": "P-1", "property": "point defect", "of": {"defect": "Li on Ca's site"}, "method": {"name": "HSE06 supercell at one k-point, with the atoms held where r²SCAN left them after a search in PBEsol, and corrected for its size", "program": "VASP 6.6.1, with our DFT code for the band gap and the permittivities, and pydefect 0.10.1 for the correction"}, "notes": ["Charges from +3 to −1 were calculated, in a supercell of 80 atoms whose images lie 10.2 Å apart. There, at one mean-value k-point, away from Γ, VASP relaxed 17 defect structures with PBEsol, and then, with r²SCAN, the best at each charge that the defect held. A relaxation stops, often at its first step in the second functional, once it is predicted to gain under 4 meV more in the first or 8 meV in the second, and that gain is counted. One that runs out of steps may have up to 50 meV left. The size correction (after Kumagai and Oba) uses a static permittivity of 12 to 28 by axis.", "Each charge's spin was chosen at a k-point that splits degenerate levels, and in PBEsol unless another came close there, so a higher one may be the true one. This Li has no valence electron left to give once the defect's charge is −1, so at +1 the further holes are on the host's atoms. Only the nearest neighbours are listed, so longer bonds may be left out.", "The remaining notes are on the crystal's structure and ground state.", "In a wide-gap oxide of Ti, V, Nb, Ta, Mo or W, the gap in r²SCAN is typically 0 to 15% below the measured edge of absorption, by our tests."], "caution": "Some of these results are doubtful; see the notes after them.", "values": {"host_band_gap_eV": 5.01, "stable_charges": [2, 1, 0, -1], "further_charges_may_be_stable": true, "transition_levels": [{"charges": "+2/+1", "above_valence_band_eV": 0.79, "below_conduction_band_eV": 4.22}, {"charges": "+1/0", "above_valence_band_eV": 1.12, "below_conduction_band_eV": 3.9}, {"charges": "0/-1", "above_valence_band_eV": 1.15, "below_conduction_band_eV": 3.87}]}, "structure": {"cell": {"a": 5.415, "b": 5.583, "c": 7.252, "alpha": 104.26, "beta": 102.65, "gamma": 106.41}, "sites": [["Ca", "2i", 0.3373, 0.6684, 0.7041], ["Zr", "1a", 0, 0, 0], ["Ti", "1b", 0, 0, 0.5], ["Si", "2i", 0.323, 0.6858, 0.2556], ["O", "2i", 0.0876, 0.9294, 0.7379], ["O", "2i", 0.0943, 0.6815, 0.3733], ["O", "2i", 0.2724, 0.3915, 0.1113], ["O", "2i", 0.323, 0.8888, 0.1289], ["O", "2i", 0.3894, 0.2396, 0.5691]], "relaxed_in": "r²SCAN", "starting_structure": "a calculated one from the Materials Project"}, "ground_state": {"method": "r²SCAN", "program": "our DFT code", "energy_above_hull_meV_per_atom": 10, "magnetic_order": "none"}, "notes_on_the_results": {"notes": ["VASP then ran HSE06 on five of the defect's structures and on the perfect cell, with the atoms held. Those are the states that were stable in r²SCAN or might become so, and the hybrid hasn't tested any other charge. The valence-band top is the perfect cell's highest level, moved by r²SCAN's step from its k-point to the true top, and the gap of 5.0 eV is HSE06's by our DFT code.", "A charge of +3 isn't counted, since in r²SCAN the last carrier at +3 lies on the host, and is repelled by the defect.", "As the Fermi level rises through the gap, the defect's charge seems to go from +3 to +2, then +1, then 0, then −1. (+3/+2) isn't settled, and came out 0.71 eV above the valence-band top and 4.31 eV below the conduction-band bottom. (+2/+1) lies 0.79 eV above the valence-band top and 4.22 eV below the conduction-band bottom. (+1/0) lies 1.12 eV above the valence-band top and 3.90 eV below the conduction-band bottom. (0/−1) lies 1.15 eV above the valence-band top and 3.87 eV below the conduction-band bottom.", "Counting from the valence-band top, the study from r²SCAN's energies, in the same gap, has (+3/+2) at 0.73 eV; (+2/+1) at 0.76 eV; (+1/0) at 0.96 eV; (0/−1) at 1.11 eV. Not all of that study's levels are settled.", "At a charge of −1, it has 4 O at 2.01 to 2.32 Å, where Ca had 6 O at 2.26 to 2.50 Å (of which 3 O are now 2.87 to 3.21 Å away), and lies 0.8 Å off the site. At a charge of 0, with one unpaired electron and 81% of the atoms' spin on one O, it has 4 O at 1.98 to 2.47 Å, where Ca had 6 O at 2.26 to 2.50 Å (of which 2 O are now 2.88 Å away), and lies 0.5 Å off the site. At a charge of +1, it has 5 O at 2.04 to 2.59 Å, where Ca had 6 O at 2.26 to 2.50 Å (of which 1 O is now 2.69 Å away), and lies 0.5 Å off the site, and 2 O atoms have moved 0.6 to 0.8 Å off their sites, and two O have formed a bond of 1.51 Å. At a charge of +2, with one unpaired electron and 89% of the atoms' spin on two O, it has 5 O at 2.01 to 2.68 Å, where Ca had 6 O at 2.26 to 2.50 Å (of which 1 O is now 2.71 Å away), and lies 0.6 Å off the site, and one O atom has moved 1.1 Å off its site, and two O have formed a bond of 1.34 Å. At a charge of +3, with two unpaired electrons and 81% of the atoms' spin on three O, it has 5 O at 2.00 to 2.66 Å, where Ca had 6 O at 2.26 to 2.50 Å (of which 1 O is now 2.66 Å away), and lies 0.6 Å off the site, and one O atom has moved 1.0 Å off its site, and two O have formed a bond of 1.35 Å.", "At a charge of +3, HSE06 leaves a force of 1.5 eV/Å, net of any in the perfect cell, on an atom, so that state might gain up to some tenths of an eV by relaxing.", "The charge 0 is stable by only 0.01 eV, which is within this method's error, so it may not be stable at all. In the study in r²SCAN, the last hole at a charge of +2 and +1 is bound hardly more deeply, if at all, than one that traps itself in the perfect crystal, which gains 1.06 eV with its self-interaction avoided. So it may belong or pass to the host, and those charges may not be stable. In such a compound of Ti, HSE06's gap may be too wide as well as too narrow, and the levels' depths err with it."], "on_the_method": {"known_error": "Only two deep acceptors' levels were checked, which were 0.06 and 0.13 eV deeper than measured."}}, "run_times": {"this_property": ["Our DFT code, r²SCAN single point (16 atoms, 60 k-points): 15 s on 4 vCPUs (Intel Xeon).", "Our DFT code, HSE06 single point with band energies (16 atoms, 36 k-points, bands at 2 k-points): 55 s on 16 vCPUs (AMD EPYC).", "Our DFT code, r²SCAN single point with band energies (16 atoms, 120 k-points, bands at 4 k-points): 9 s on 16 vCPUs (AMD EPYC).", "Our DFT code, r²SCAN DFPT Γ-point phonons, permittivity and Born charges with their ground state (16 atoms, 60 k-points, further k-points of its own for the field's response): 39 s on 16 vCPUs (AMD EPYC).", "pydefect, finite-size charge corrections, 21 runs: 2 to 3 s each on 4 vCPUs, summing to 45 s.", "Its runs, timed or not, include those on the perfect crystal, and the semilocal search for the defect's structures."]}}